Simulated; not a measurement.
{"formula": "Ce2SiI2", "space_group": "P-3m1", "property": "magnetic ordering temperature, exchange couplings and magnons", "method": {"name": "r²SCAN linear response, with a classical Monte Carlo", "program": "The DFT code and UppASD 6.0.2", "known_error": "Our tests had too few crystals with such spins to give its error, but a weak ferromagnet's temperature can be over ten times too high."}, "notes": ["These values belong to the calculated collinear order, which may well not be the real one, and another order would have others.", "The spins are turned slightly, with all the electrons free to relax, and the energy is mapped on E = −Σ J e·e over pairs of unit vectors, so a positive J favours parallel spins.", "The response is on a k-mesh of 288 points, with 112 empty bands and a smearing of 0.1 eV.", "The Curie–Weiss temperature is much rougher than an ordering temperature, and can have the wrong sign where couplings compete.", "The remaining notes are on the crystal's structure and ground state.", "r²SCAN leaves the 4f electron of trivalent Ce at the Fermi level, which can make an insulator a metal. A partly filled 4f shell has several states in r²SCAN, and a calculation can end in one that is up to 0.1 eV per atom above the lowest.", "Without a U, r²SCAN+rVV10 can turn an insulating oxide or halide with moments into a metal.", "r²SCAN+rVV10 can give a metal moments that are too large, or that the real one lacks, and can choose the wrong order."], "caution": "Some of these results are doubtful; see the notes after them.", "values": {"neel_temperature_K": null}, "structure": {"cell": {"a": 4.389, "c": 10.831}, "sites": [["Ce", "2d", "1/3", "2/3", 0.1525], ["Si", "1a", 0, 0, 0], ["I", "2d", "1/3", "2/3", 0.6579]], "relaxed_in": "r²SCAN+rVV10", "starting_structure": "a calculated one, made by putting other elements into a structure from the Materials Project or the Crystallography Open Database and relaxing it with the learned potential PET-OMat"}, "ground_state": {"method": "r²SCAN+rVV10", "program": "dft", "energy_above_hull_meV_per_atom": 13, "magnetic_order": "antiferromagnetic", "kind_of_order_is_decided_in_this_method": false}, "notes_on_the_results": {"notes": ["Because of the f moments of Ce, none of the figures below is given as a value.", "An oxide or a halide without a gap is often a false metal, whose couplings can be far from the real crystal's.", "In this calculation it is a metal. Its spins are Ce 0.98 μB, with what they induce around them. Spin–orbit coupling is left out, and the functional describes the f moments of Ce badly, so what follows may be far from the truth.", "The chief couplings in meV, each with the first atom's number of such neighbours and how their spins lie: Ce–Ce −0.49 (3 at 4.16 Å, parallel), +0.16 (6 at 4.39 Å, parallel), +0.84 (3 at 6.05 Å, parallel), +0.20 (6 at 7.47 Å, parallel), +0.22 (6 at 7.60 Å, parallel), +0.16 (6 at 8.78 Å, parallel).", "All of one atom's couplings add up to: Ce +6.00 meV. In such a sum each counts as positive where it favours this order. The model fades them out between 7 and 14 Å, and each sum is of the faded ones, though the chief couplings are given whole.", "Cooled in UppASD, the model ends in a spiral or canted state, 0.01 meV per spin below this order. That gain is 0.3% of the cooled state's energy. In that state the Ce–Ce pairs at 7.94 Å that are opposed in this order have a mean cosine of +0.86, and the Ce–Ce pairs at 10.08 Å that are opposed in this order have a mean cosine of +0.86.", "In a classical Monte Carlo (UppASD) the cooled state orders at 19 K, against 23 K in mean field. That state isn't the collinear order that was calculated. In one direction its order has next to no stiffness, since its layers or chains are hardly coupled or since couplings cancel, and a lone layer or chain of such spins never quite orders. So the Monte Carlo's figure is only an estimate: the temperature at which the order spreads across the finite sample that was simulated, or across one of its layers. Whether and where the real crystal orders would depend on its anisotropy and on quantum fluctuations, which are left out. The Curie–Weiss temperature is +23 K.", "The remaining notes are on the crystal's structure and ground state.", "The magnetic order is undecided, since the states that were compared may fill their orbitals differently.", "Spin–orbit coupling takes the ground state's density of states at the Fermi level from 0.36 to 0.50 per eV per atom."]}, "run_times": {"this_property": ["r²SCAN single point (10 atoms, 36 k-points, spin-polarised, light settings): 29 s on 4 vCPUs (Intel Xeon).", "r²SCAN single point with exchange couplings (10 atoms, 288 k-points, spin-polarised): 21 min on 32 vCPUs (Intel Xeon).", "UppASD, classical Heisenberg Monte Carlo temperature scan with the model's ground state (4 spins and 274 couplings per cell, supercells of some thousands of spins): 65 s on 16 vCPUs (AMD EPYC).", "Together these used 12 vCPU-hours."]}}